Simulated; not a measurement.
{"step": "Ta(N(CH3)2)(NH)* → Ta(NH)* + N(CH3)2*", "face": "ε-TaN(10-11)", "about": "Part of a network of reactions for the thermal atomic layer deposition of TaN on itself. The slab was cut from the crystal at rev-vdW-DF2's lattice (a = 5.210, c = 2.913 Å), and is 9.2 Å thick, with its lowest 58% of atoms held and N outermost. In rev-vdW-DF2 it had the lowest surface energy of 12 endings with the film's own formula, of 4 low-index faces that aren't polar, each in its smallest cell. In rev-vdW-DF2's tests of this slab with Cl, CO and an adatom, a finer k-mesh than the energies' moved an energy of adsorption by up to 0.02 eV (0.7%), a wider cell (where the site was the same) by 0.006 eV (0.3%), and more held layers by 0.03 eV (1.1%), where the percentages are of those energies' mean size. Vibrations are taken on a rigid slab, so by the reduced mass the stretch of a bond to one of its N, other than H's, can be a quarter or more too low. The film is taken to be this form of the crystal, though it may grow in another, or be amorphous.", "method": "Plane-wave PAW DFT in our DFT code. rev-vdW-DF2 made the structures and vibrations, from starts that learned potentials proposed, and r²SCAN+rVV10, optB88-vdW and RPBE are single points on those structures. optB88-vdW is close kin to rev-vdW-DF2, so their agreement shows little, and RPBE has no dispersion, so it binds large fragments too weakly. A star marks what is adsorbed. Each fragment is alone in its cell on a clean face, where a film that grows is crowded and rough. Energies are electronic, with no zero-point energy unless they say so. The slab is Ta48N48, with its lowest 56 atoms held, in a cell of 1.12 nm² by 27.5 Å, with a dipole correction. Its k-mesh is 2×2 shifted for structures and 3×3 shifted for energies, which are extrapolated from a Gaussian smearing of 0.2 eV. Each energy had a search for lower electronic states. rev-vdW-DF2's also tested for a magnet, and the other methods have spin only where it found one. Wavenumbers are with the slab held still, so by the reduced mass the stretch of a bond to one of its atoms is too low, by up to about half where that atom is much the lighter. Reactants and products are each at their lowest found, and apart, from runs that aren't among those timed here. Atoms count as bonded within 1.22 times the sum of their covalent radii plus 0.1 Å, and hollows of different stacking aren't told apart.", "search": "The learned potential PET-MAD began 18 scans and 40 guesses with the bonds half made, and refined the lowest, which it also tried at 24 other places. Another learned potential climbed from 32 copies of the lowest tops. DFT tried 4 of the lowest paths, and a lower one may exist. Moves between sites and conformers are taken to be faster than the step. One calculator jumped between all these structures, which is the likely cause of any warning on its trajectory's energy.", "known_errors": ["Against 15 barriers of small molecules on Ru, Rh, Ir and NiAl, derived from measurements (three are those of functionals that match molecular beams, one of them RPBE), the mean absolute error was 0.41 eV (46% of the mean size) in rev-vdW-DF2, 0.50 (55%) in r²SCAN+rVV10, 0.35 (39%) in optB88-vdW and 0.16 (18%) in RPBE. On average rev-vdW-DF2 put the 7 from the gas 0.56 eV (77%) too low, the 5 splittings on the surface 0.29 eV (31%) too low and the 3 recombinations 0.28 eV (22%) too high. In rev-vdW-DF2, 29 differences between them of over 0.2 eV (0.87 on average) were 58% off, and 86% had the right sign. So rev-vdW-DF2 missed our pass mark (0.2 eV and 25%, with differences under 50% off and 85% right in sign). RPBE met it. Trends between faces are barely tested. No measured case had a halogen, a precursor or a large ligand, or was on Mo or a silicide.", "In all 26 whole reactions that were checked against tabulated enthalpies (of metal halides, carbonyls and RuO₄), all four methods put the way from the gaseous precursor to the film too far uphill, by a mean 1.6 to 1.9 eV a molecule (47% to 57% of the mean size). Their spread doesn't show this error, and how it's shared among the steps is unknown.", "A random 162 steps were searched again on PET-MAD alone, about three times as hard and from another seed. In rev-vdW-DF2 its top was over 0.1 eV lower (about 14% of a typical barrier) in 24, and that much higher in 11. Only 10 of the lower ones were converged saddles that lead to the products, and those were at most 0.5 eV lower.", "As a test of the program alone, VASP made r²SCAN+rVV10 single points on the same structures for 1099 steps of smaller fragments without spin. Its barriers differed from our DFT code's by a mean 0.004 eV (0.6% of their mean size), and by at most 0.03."], "outcome": "The top is a saddle that was converged on DFT's forces, with a negative curvature along its mode. DFT relaxations from its two sides gave the structures before and after it. Those could stop at 0.05 eV/Å, so either may be a shelf and no true minimum.", "top_above_the_reactants_eV": {"rev-vdW-DF2": 0.82, "r²SCAN+rVV10": 0.88, "optB88-vdW": 0.77, "RPBE": 0.79, "range": "0.11 eV, 13% of their mean size (0.11 eV without RPBE)"}, "reaction_energy_eV": {"rev-vdW-DF2": 0.17, "r²SCAN+rVV10": 0.23, "optB88-vdW": 0.12, "RPBE": 0.05, "range": "0.18 eV, 126% of their mean size (0.11 eV without RPBE)", "signs": "agree"}, "rates": {"about": "By transition-state theory, at kT/h over the highest in free energy of the top and the two sides, with no tunnelling, diffusion or count of equivalent paths. Where two fragments meet, a constant is per site, and is to be multiplied by both coverages. The adsorbate's atoms vibrate harmonically on a rigid slab, with imaginary modes and those under 50 cm⁻¹ raised to that, which understates the entropy of what is loosely bound.", "°C": [200, 300, 400], "forward": {"rev-vdW-DF2_zero_point_change_to_the_top_eV": -0.02, "rev-vdW-DF2_prefactor_over_the_top_at_300_°C_per_s": "1.4e+13", "log10_rate_constant_per_s": {"rev-vdW-DF2": [4.6, 6.2, 7.2], "r²SCAN+rVV10": [4.0, 5.6, 6.8], "optB88-vdW": [5.2, 6.6, 7.6], "RPBE": [5.0, 6.4, 7.5], "range": [1.2, 1.0, 0.8], "range_without_RPBE": [1.2, 1.0, 0.8]}}, "backward": {"rev-vdW-DF2_zero_point_change_to_the_top_eV": -0.03, "rev-vdW-DF2_prefactor_over_the_top_at_300_°C_per_s": "5.3e+12", "log10_rate_constant_per_s": {"rev-vdW-DF2": [6.1, 7.3, 8.1], "r²SCAN+rVV10": [6.1, 7.3, 8.1], "optB88-vdW": [6.1, 7.3, 8.1], "RPBE": [5.2, 6.5, 7.5], "range": [0.9, 0.8, 0.6], "range_without_RPBE": [0.0, 0.0, 0.0]}}}, "in_rev-vdW-DF2": {"apart": {"Ta(N(CH3)2)(NH)*": "Ta to 1 N and 4 Ta; N to 1 Ta (×2)", "Ta(NH)*": "Ta to 1 N and 4 Ta; N to 2 Ta", "N(CH3)2*": "N to 1 Ta"}, "along_the_path": {"before": {"eV_against_the_top_on_the_structures_mesh": -0.78, "parting_Ta1–N6_Å": 2.17, "bonded": "Ta to 1 N and 4 Ta; N to 1 Ta (×2)"}, "top": {"eV_against_the_top_on_the_structures_mesh": 0.0, "parting_Ta1–N6_Å": 3.08, "bonded": "Ta to 1 N and 4 Ta; N to 1 Ta; N to 2 Ta"}, "after": {"eV_against_the_top_on_the_structures_mesh": -0.29, "parting_Ta1–N6_Å": 3.92, "bonded": "Ta to 1 N and 4 Ta; N to 2 Ta (×2)"}}, "at_the_top": {"bonds_to_the_slab_Å": {"Ta1–N(s)": [2.05], "Ta1–Ta(s)": [2.66, 2.84, 3.15, 3.27], "N6–Ta(s)": [2.07], "N11–Ta(s)": [2.13, 2.4]}, "own_bonds_Å": {"C2–N6": 1.46, "N6–C7": 1.46, "Ta1–N11": 2.0}, "bader_charge_e": -0.72, "bader_charges_e": {"Ta1": 0.9, "C2": 0.32, "N6": -1.16, "C7": 0.32, "N11": -1.48}, "work_function_eV": {"clean": 4.28, "with_it": 3.52}, "d_band_centre_of_the_bonded_atoms_when_clean_eV": 0.9, "largest_move_of_a_slab_atom_Å": 0.21, "wavenumbers_cm-1": "113i 81 86 106 126 136 161 192 212 223 269 298 455 499 523 646 729 919 1022 1051 1106 1114 1209 1378 1400 1410 1420 1425 1439 2856 2861 2902 2920 2993 3026 3336", "structure_Å": "Ta1 0.00 0.00 1.17; C2 -2.23 -2.53 2.24; H3 -1.97 -1.95 3.15; H4 -2.91 -1.94 1.62; H5 -2.77 -3.43 2.57; N6 -1.02 -2.89 1.50; C7 -0.16 -3.74 2.32; H8 0.79 -3.95 1.81; H9 0.06 -3.25 3.29; H10 -0.65 -4.71 2.53; N11 -1.29 1.51 0.93; H12 -2.02 1.81 1.59; Ta(s) 0.95 0.31 -1.30; Ta(s) -2.48 0.28 -0.75; Ta(s) -0.34 2.80 -0.48; Ta(s) -0.45 -2.32 -0.41; N(s) 1.30 -1.24 0.18"}}, "run_times": ["a search for a fragment's poses with the learned potential PET-MAD (108 atoms): 855 s on 16 vCPUs (AMD EPYC).", "a search for a step's saddles with the learned potential PET-MAD (108 atoms): 1,007 s on 16 vCPUs (AMD EPYC).", "rev-vdW-DF2 search for a saddle and its ends in our DFT code, with the learned potential PET-MAD choosing the steps, 2 runs (108 atoms): 1,161 to 2,520 s each on 16 vCPUs (AMD EPYC, Intel Xeon).", "rev-vdW-DF2 relaxation of a slab in our DFT code (96 atoms): 72 s on 16 vCPUs (AMD EPYC).", "rev-vdW-DF2 single point on a slab in our DFT code, with a search for lower electronic states, 3 runs (96 to 108 atoms): 88 to 684 s each on 16 vCPUs (AMD EPYC, Intel Xeon).", "r²SCAN+rVV10 single point on a slab in our DFT code, with a search for lower electronic states, 2 runs (96 to 108 atoms): 280 to 309 s each on 16 vCPUs (AMD EPYC).", "optB88-vdW single point on a slab in our DFT code, with a search for lower electronic states, 2 runs (96 to 108 atoms): 107 to 127 s each on 16 vCPUs (AMD EPYC, Intel Xeon).", "RPBE single point on a slab in our DFT code, with a search for lower electronic states, 2 runs (96 to 108 atoms): 99 to 103 s each on 16 vCPUs (AMD EPYC, Intel Xeon).", "searches for saddles and their ends with a learned potential, and not DFT (108 atoms): 42 s on one shared H100.", "rev-vdW-DF2 force constants of an adsorbate by finite differences in our DFT code, 2 runs (108 atoms): 1,383 to 3,175 s each on 16 vCPUs (Intel Xeon)."]}